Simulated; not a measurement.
{"about": "The threshold displacement energy is the least kinetic energy that one atom of a crystal has to be given for a defect to be left behind. It decides which ions and electrons damage the crystal in plasma etching, ion implantation and electron microscopy, and it depends strongly on the direction of the kick.", "case": "W, bonded to 6 Se, in WSe2 (2H structure), kicked in one direction (about 3° off the line of one of its bonds, away from that neighbour, 42° from pointing at a bonded neighbour)", "series": ["Displacing W, bonded to 6 Se, in WSe2 (2H structure), as the kick's direction (indexed in hexagonal axes) changes", "Displacing an atom A, bonded to 6 X, in crystals AX2 of the 2H structure, with the kick's direction fixed (about 3° off the line of one of its bonds, away from that neighbour, 42° from pointing at a bonded neighbour), as the crystal changes"], "method": "Born–Oppenheimer molecular dynamics in r²SCAN, in VASP (plane waves to 300 eV, the PAW files W_sv, Se, the Γ point alone, no spin, and Gaussian smearing of 0.1 eV), in a cell of 150 atoms at the lattice constants of r²SCAN+rVV10. One atom of the relaxed crystal is given the kick, and our own velocity Verlet integrator moves the atoms on VASP's forces. Friction on the half of the atoms that lie farthest from the kick stands in for the rest of the crystal. A trajectory ends once every atom is back on a site of its own element, though not necessarily its first one, or once the damage has stopped changing. What is left is then relaxed, and counts as damage if an atom is still out of place and the cell lies over 0.5 eV above the perfect one. The kick is raised in strides of 20%, or more while no atom gets far, and the first stride that leaves damage is halved. Where an atom first went over 1.8 bonds and came back, at under two thirds of the threshold, the kicks 9.5% on either side are tried too. This is the bulk crystal, in which the next layer stops an atom that would leave a monolayer.", "limits": "The nuclei are classical and start at rest, with no thermal or zero-point motion, which would blur the threshold. The electrons stay in their lowest state without spin, so excited states and doping play no part. The cell as a whole is neutral, though a vacancy and an interstitial in it can take opposite charges. Damage counts as lasting if it's still there at the end, however small the barrier to its healing, so much of it may not survive at room temperature. A stronger kick doesn't always leave more damage, and a narrow window of damage can be missed between the kicks that were tried, or below them.", "tests_of_the_method": "The cell's size, the friction and the rules for ending a trajectory were tested without DFT, on 180 thresholds in eight classical models of Si, diamond, SiC, GaN, CdTe, quartz and MgO, against longer runs in cells of about 4,000 atoms with no friction, and with the damage relaxed in both. Of the thresholds for any damage, 60% were the same and 86% within 20%, but 8% differed by over a factor of 1.5, and those for a vacancy and an interstitial did about as well. In the same models a search in steps of 9.5% found a lower window of damage in a tenth of the cases, a median 30% lower. The PAW files' errors at short range are from two free atoms' energy in r²SCAN, in VASP at 400 eV, less that with all electrons, in PySCF. Of 24 relaxed vacancy–interstitial pairs that were drawn at random (in Al2O3, AlN, GaAs, Ge, MgO, Si3N4, SiC, SiGe, SiO2), and run for 0.5 ps at about 250 K, 24 lasted. ", "lab_check": "In crystals of this sort these thresholds haven't been checked against measurements. In oxides, the same method's least thresholds for O came out 60% and 72% under two measured ones.", "crystal_in_r²SCAN": {"name": "WSe2 (2H structure)", "axes_in_which_directions_are_indexed_Å": {"a": [3.305, 0.0, 0.0], "b": [-1.653, 2.863, 0.0], "c": [0.0, 0.0, 13.18]}, "volume_per_atom_Å³": 20.78, "masses_Da": {"W": 183.84, "Se": 78.97}, "shortest_distance_between_the_supercell's_images_Å": 15.8, "the_struck_atom's_bonds_Å": {"Se": [2.53, 2.53, 2.53, 2.53, 2.53, 2.53]}, "note": "The cell, and so its axes and volume, are r²SCAN+rVV10's.", "the_struck_atom's_Bader_charge": 1.09, "mean_Bader_charges": {"W": 1.09, "Se": -0.55}}, "direction": {"name": "about 3° off the line of one of its bonds, away from that neighbour, 42° from pointing at a bonded neighbour", "unit_vector": [0.649, 0.335, 0.683], "atoms_near_its_line": [{"element": "Se", "ahead_Å": 1.78, "aside_Å": 1.8}, {"element": "Se", "ahead_Å": 1.89, "aside_Å": 1.69}, {"element": "W", "ahead_Å": 2.14, "aside_Å": 2.51}, {"element": "Se", "ahead_Å": 3.92, "aside_Å": 1.4}]}, "threshold_displacement_energy_in_r²SCAN": {"for_any_lasting_damage": {"eV": 23.7, "between_eV": [22.6, 24.8]}, "for_a_vacancy_and_an_interstitial": {"eV": 23.7, "between_eV": [22.6, 24.8]}, "about": "Each is the middle of the two kicks that it lies between. The second needs an empty site: one that is left over when as many sites as possible are each given an atom of their own, within 0.8 of their shortest bond, or 0.65 for an atom of another element that has a nearer site. The second is usually sought up to three times the first, or 153 eV. The first also counts switched bonds and swapped atoms, if they cost over 0.5 eV. Either counts damage among any of the crystal's elements, and not only the struck one."}, "kicks_tried_in_r²SCAN": [{"kick_eV": 6.91, "outcome": "no damage: the crystal healed", "farthest_move_of_the_struck_atom_Å": 0.91, "most_kinetic_energy_of_another_atom_eV": 1.2, "fs": 69, "steps": 14, "drift_in_energy_as_percent_of_the_kick": 0.4}, {"kick_eV": 11.9, "outcome": "no damage: the crystal healed", "farthest_move_of_the_struck_atom_Å": 1.8, "most_kinetic_energy_of_another_atom_eV": 3.8, "fs": 483, "steps": 79, "drift_in_energy_as_percent_of_the_kick": -1.7}, {"kick_eV": 14.3, "outcome": "no damage: the crystal healed", "farthest_move_of_the_struck_atom_Å": 1.97, "most_kinetic_energy_of_another_atom_eV": 4.5, "fs": 539, "steps": 93, "drift_in_energy_as_percent_of_the_kick": -1.5}, {"kick_eV": 17.2, "outcome": "no damage: the crystal healed", "farthest_move_of_the_struck_atom_Å": 2.17, "most_kinetic_energy_of_another_atom_eV": 4.6, "fs": 490, "steps": 87, "drift_in_energy_as_percent_of_the_kick": -1.2}, {"kick_eV": 20.6, "outcome": "no damage: the crystal healed", "farthest_move_of_the_struck_atom_Å": 2.45, "most_kinetic_energy_of_another_atom_eV": 3.9, "fs": 370, "steps": 68, "drift_in_energy_as_percent_of_the_kick": -0.5}, {"kick_eV": 22.6, "outcome": "no damage: the crystal healed", "farthest_move_of_the_struck_atom_Å": 2.72, "most_kinetic_energy_of_another_atom_eV": 4.2, "fs": 433, "steps": 88, "drift_in_energy_as_percent_of_the_kick": -0.6}, {"kick_eV": 24.8, "outcome": "damage (empty sites: 1 W; atoms between sites or sharing one: 1 W)", "farthest_move_of_the_struck_atom_Å": 3.66, "most_kinetic_energy_of_another_atom_eV": 4.6, "fs": 901, "steps": 142, "drift_in_energy_as_percent_of_the_kick": -1.2}], "course_of_the_weakest_damaging_kick_in_r²SCAN": {"kick_eV": 24.8, "columns": ["fs", "the struck atom's distance from its site, Å", "its kinetic energy, eV", "the cell's potential energy, eV"], "rows": [[9.71, 0.49, 22.0, 2.74], [14.47, 0.71, 18.95, 5.44], [19.65, 0.93, 15.32, 7.91], [28.6, 1.25, 10.71, 8.57], [42.31, 1.67, 7.43, 8.5], [64.35, 2.21, 4.1, 14.32], [96.32, 2.65, 1.19, 18.59], [143.34, 3.03, 0.67, 16.74], [210.89, 3.33, 0.33, 17.13], [320.12, 3.5, 0.36, 16.85], [473.75, 3.45, 0.32, 14.95], [706.25, 3.14, 0.41, 14.2]], "highest_potential_energy": {"eV": 19.9, "as_percent_of_the_kick": 80, "fs": 114.3, "the_struck_atom's_distance_from_its_site_Å": 2.8}, "most_kinetic_energy_of_another_atom": {"element": "Se", "eV": 4.6, "fs": 42.3}, "closest_approaches_Å": {"Se–Se": 2.52, "Se–W": 2.03, "W–W": 2.43}, "error_of_the_PAW_files_for_two_free_atoms_that_close_as_percent_of_the_kick": {"Se–W": 0.0}}, "what_it_leaves_in_r²SCAN": {"kick_eV": 24.8, "the_struck_atom_ends": "between sites, 3.4 Å from its start", "empty_sites": [{"element": "W", "from_the_struck_atom's_site_Å": 0.0}], "atoms_out_of_place": 1, "those_atoms": [{"atom": "the struck W (number 0)", "moved_Å": 3.36, "nearest_site": "Se", "from_that_site_Å": 2.15, "from_the_nearest_empty_site_or_its_periodic_image_Å": 3.36, "neighbours_Å": [["Se", 2.29], ["Se", 2.35], ["Se", 2.49], ["Se", 2.63], ["Se", 2.8], ["Se", 2.89], ["W", 3.72]]}], "atoms_that_took_a_like_atom's_site": 0, "stored_as_percent_of_the_kick": 39}, "energies_by_method": {"about": "Single points in VASP, without spin, on the r²SCAN structures from the kick of 24.8 eV, each less the perfect cell's energy in the same method. They show how far the methods agree on the energies behind the threshold, and aren't thresholds themselves.", "potential_energy_of_its_highest_frame": {"r²SCAN": {"eV": 19.9}, "PBEsol": {"eV": 18.58, "percent_over_r²SCAN": -6.6}, "RPBE": {"eV": 18.75, "percent_over_r²SCAN": -5.8}, "HSE06": {"eV": 20.96, "percent_over_r²SCAN": 5.4}, "with_other_settings": {"r²SCAN on four k-points": {"eV": 19.89, "percent_over_r²SCAN": -0.1}}, "the_methods_agree_on_its_sign": true}, "spin": "In r²SCAN, from parallel moments on the atoms around the damage, spin lowers its energy by 0.16 eV (2%), with a net moment of 0.3 μB."}, "projectiles_from_r²SCAN's_threshold_for_any_damage": {"about": "The least energy with which each could hand a free atom of this element 23.7 eV, in one head-on collision. These aren't a real ion's thresholds: it loses energy on its way in and pushes on several atoms at once, but in a compound can hand on more by way of another element's atom.", "ions_eV": {"H": 1090.0, "He": 284.0, "B": 113.0, "F": 69.8, "Ar": 40.4, "As": 28.8, "Xe": 24.4}, "electron_keV": 1000.0}, "structures": {"about": "Lengths are in Å, positions are Cartesian, and atoms are counted from 0.", "primitive_cell": {"symbols": ["W", "W", "Se", "Se", "Se", "Se"], "cell": [[3.3054, 0.0, 0.0], [-1.6527, 2.8625, 0.0], [0.0, 0.0, 13.1797]], "positions": [[0.0, 1.9084, 3.2949], [1.6527, 0.9542, 9.8848], [0.0, 1.9084, 8.2177], [1.6527, 0.9542, 4.962], [1.6527, 0.9542, 1.6278], [0.0, 1.9084, 11.5519]]}, "struck_atom_of_the_primitive_cell": 0, "supercell_in_primitive_vectors": [[3, 2, -1], [2, 3, 1], [5, 0, 0]], "struck_atom_of_the_supercell": {"number": 0, "starts_at": [0.0, 1.909, 3.295]}, "supercell_after_the_kick_of_24.8_eV": {"symbols": ["W", "W", "Se", "Se", "Se", "Se", "W", "W", "Se", "Se", "Se", "Se", "W", "W", "Se", "Se", "Se", "Se", "W", "W", "Se", "Se", "Se", "Se", "W", "W", "Se", "Se", "Se", "Se", "W", "W", "Se", "Se", "Se", "Se", "W", "W", "Se", "Se", "Se", "Se", "W", "W", "Se", "Se", "Se", "Se", "W", "W", "Se", "Se", "Se", "Se", "W", "W", "Se", "Se", "Se", "Se", "W", "W", "Se", "Se", "Se", "Se", "W", "W", "Se", "Se", "Se", "Se", "W", "W", "Se", "Se", "Se", "Se", "W", "W", "Se", "Se", "Se", "Se", "W", "W", "Se", "Se", "Se", "Se", "W", "W", "Se", "Se", "Se", "Se", "W", "W", "Se", "Se", "Se", "Se", "W", "W", "Se", "Se", "Se", "Se", "W", "W", "Se", "Se", "Se", "Se", "W", "W", "Se", "Se", "Se", "Se", "W", "W", "Se", "Se", "Se", "Se", "W", "W", "Se", "Se", "Se", "Se", "W", "W", "Se", "Se", "Se", "Se", "W", "W", "Se", "Se", "Se", "Se", "W", "W", "Se", "Se", "Se", "Se"], "cell": [[6.6108, 5.7251, -13.1797], [1.6527, 8.5876, 13.1797], [16.5269, 0.0, 0.0]], "positions": [[1.32, 2.74, 6.27], [1.67, 0.93, 9.92], [0.03, 1.91, 8.24], [1.96, 0.78, 5.13], [1.65, 0.97, 1.81], [-0.02, 1.89, 11.55], [3.43, 1.87, 3.31], [4.96, 0.95, 9.88], [3.28, 1.93, 8.23], [5.06, 0.94, 4.99], [5.0, 0.95, 1.61], [3.32, 1.91, 11.56], [1.66, 4.86, 3.24], [3.31, 3.82, 9.91], [1.65, 4.73, 8.22], [3.35, 3.82, 5.0], [3.29, 3.79, 1.65], [1.65, 4.78, 11.56], [6.63, 1.91, 3.28], [8.27, 0.95, 9.88], [6.62, 1.9, 8.22], [8.28, 0.97, 4.95], [8.28, 0.96, 1.61], [6.61, 1.9, 11.55], [4.96, 4.8, 3.27], [6.61, 3.81, 9.89], [4.96, 4.77, 8.23], [6.62, 3.84, 4.93], [6.61, 3.84, 1.61], [4.97, 4.77, 11.56], [3.31, 7.65, 3.28], [4.95, 6.68, 9.89], [3.31, 7.63, 8.22], [4.97, 6.71, 4.94], [4.96, 6.7, 1.61], [3.3, 7.64, 11.55], [9.91, 1.92, 3.29], [11.57, 0.95, 9.88], [9.91, 1.91, 8.22], [11.55, 0.96, 4.96], [11.56, 0.96, 1.62], [9.92, 1.9, 11.55], [8.26, 4.79, 3.27], [9.91, 3.81, 9.89], [8.26, 4.77, 8.22], [9.9, 3.84, 4.94], [9.92, 3.83, 1.61], [8.26, 4.77, 11.55], [6.62, 7.66, 3.28], [8.26, 6.68, 9.89], [6.61, 7.63, 8.22], [8.26, 6.7, 4.94], [8.27, 6.7, 1.61], [6.61, 7.63, 11.55], [4.95, 10.5, 3.28], [6.61, 9.54, 9.89], [4.96, 10.49, 8.22], [6.61, 9.57, 4.95], [6.62, 9.58, 1.61], [4.95, 10.49, 11.56], [13.18, 1.94, 3.29], [14.85, 0.94, 9.87], [13.21, 1.91, 8.21], [14.85, 0.95, 4.92], [14.85, 0.99, 1.66], [13.22, 1.9, 11.55], [11.56, 4.79, 3.28], [13.23, 3.81, 9.89], [11.57, 4.77, 8.23], [13.17, 3.83, 4.97], [13.2, 3.82, 1.62], [11.57, 4.77, 11.55], [9.91, 7.66, 3.28], [11.57, 6.68, 9.89], [9.92, 7.63, 8.23], [11.56, 6.71, 4.94], [11.57, 6.7, 1.62], [9.92, 7.63, 11.55], [8.26, 10.53, 3.28], [9.92, 9.54, 9.89], [8.26, 10.5, 8.23], [9.91, 9.56, 4.95], [9.91, 9.57, 1.62], [8.26, 10.49, 11.55], [6.51, 13.42, 3.29], [8.26, 12.41, 9.9], [6.61, 13.34, 8.21], [8.25, 12.47, 4.93], [8.26, 12.49, 1.66], [6.6, 13.36, 11.55], [14.78, 4.81, 3.3], [16.51, 3.83, 9.92], [14.87, 4.77, 8.23], [16.46, 3.86, 4.83], [16.54, 3.79, 1.72], [14.86, 4.77, 11.57], [13.23, 7.65, 3.28], [14.88, 6.67, 9.89], [13.22, 7.63, 8.23], [14.86, 6.72, 4.96], [14.88, 6.68, 1.61], [13.22, 7.63, 11.55], [11.59, 10.48, 3.28], [13.23, 9.54, 9.89], [11.57, 10.49, 8.23], [13.23, 9.54, 4.95], [13.23, 9.54, 1.61], [11.57, 10.49, 11.56], [9.99, 13.33, 3.3], [11.57, 12.4, 9.9], [9.92, 13.35, 8.24], [11.63, 12.35, 4.96], [11.61, 12.39, 1.63], [9.92, 13.34, 11.58], [16.54, 7.64, 3.28], [18.17, 6.68, 9.88], [16.52, 7.64, 8.22], [18.19, 6.71, 4.96], [18.19, 6.73, 1.59], [16.53, 7.64, 11.56], [14.88, 10.5, 3.28], [16.53, 9.54, 9.89], [14.87, 10.49, 8.22], [16.53, 9.55, 4.95], [16.53, 9.55, 1.62], [14.88, 10.49, 11.56], [13.26, 13.37, 3.3], [14.88, 12.4, 9.89], [13.22, 13.35, 8.23], [14.9, 12.4, 4.96], [14.89, 12.41, 1.62], [13.23, 13.36, 11.56], [18.18, 10.51, 3.28], [19.83, 9.54, 9.88], [18.18, 10.49, 8.22], [19.83, 9.55, 4.95], [19.83, 9.56, 1.61], [18.18, 10.49, 11.56], [16.53, 13.36, 3.28], [18.18, 12.4, 9.88], [16.53, 13.35, 8.22], [18.17, 12.41, 4.95], [18.17, 12.41, 1.61], [16.53, 13.35, 11.55], [19.81, 13.36, 3.29], [21.48, 12.4, 9.88], [19.83, 13.35, 8.22], [21.45, 12.4, 4.96], [21.46, 12.41, 1.61], [19.83, 13.35, 11.55]]}}, "run_times": ["r²SCAN+rVV10 relaxation of the crystal's own cell in VASP (6 atoms): 767 s on 16 vCPUs (AMD EPYC).", "r²SCAN relaxation in VASP (150 atoms): 704 s on 32 vCPUs (AMD EPYC).", "a leg of a r²SCAN trajectory in VASP, 9 runs (150 atoms): 1,228 to 7,396 s each on 32 vCPUs (AMD EPYC, Intel Xeon).", "r²SCAN relaxation after a trajectory, in VASP (150 atoms): 866 s on 32 vCPUs (AMD EPYC).", "single points in VASP (r²SCAN, PBEsol, RPBE), 3 runs (150 atoms): 224 to 316 s each on 32 vCPUs (AMD EPYC).", "single point in VASP (r²SCAN), 4 runs (150 atoms): 789 to 978 s each on 32 vCPUs (AMD EPYC).", "single points in VASP (r²SCAN, HSE06), 3 runs (150 atoms): 3,413 to 5,305 s each on 32 vCPUs (Intel Xeon).", "r²SCAN single point in VASP, with Bader's charges by critic2 (150 atoms): 245 s on 32 vCPUs (AMD EPYC)."]}